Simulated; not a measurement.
{"material": "amorphous SiO₂/largely crystalline HfO₂ with an oxide layer of 50% Sc and 50% V", "family": "dipole layers between amorphous silica and largely crystalline hafnia", "design": {"dopant": "Sc", "codopant": "V", "share": 50}, "added_cations_1e14_per_cm2": {"Sc": 3.63, "V": 3.63}, "method": "Learned potentials made this structure. NEP89 quenched the two films, and PET-MAD relaxed them, and then, with every mass set to 25 u, melted the middle of the stack at 5000 K, held it at 3200 K for 4.5 ps, cooled it to 1400 K in 9 ps and then to 100 K, and relaxed it. r²SCAN at 500 eV (PAW, Γ point, dipole correction) then relaxed it for up to 12 steps, towards 0.12 eV/Å. Atoms tagged 0 stayed where the potentials put them, and those tagged 2 moved as one body. The undoped stacks' and crystalline oxides' values were calculated beforehand in the DFT code, with the same PAW files. A threshold shift is the vacuum step of a blank, which is the same stack with a layer of HfO₂, less this stack's.", "check_against_measurements": "This method missed its check: for six elements, differences between mean shifts were 0.32 V off, where 0.25 was allowed and predicting no change gives 0.44. That supports a large change's direction, and not its size. The other quantities are unchecked. Measured with Sc alone, in other stacks: −0.05 V for a whole film of its oxide, with fixed charge taken out (Adachi et al., ECS Transactions 11(4), 157, 2007). No measured shift was compared for V.", "limits": "There is no silicon channel, gate metal or fixed charge, and the layer was put at the interface by hand. The potentials have no explicit long-range electrostatics. PET-MAD's energies favour large dipoles more than r²SCAN's do, so it probably exaggerates differences between layers. The slab's free faces can set its gap. The melt's height is fixed by an assumed volume for each oxide, which the added thickness mostly repeats.", "note": "This is one small glass. Its step scatters from glass to glass by 0.6 to 1.2 V, depending on the layer, so only the mean of many is a prediction. A state's shares are as the DFT code divides it among the atoms, and another division would give other shares.", "zero_of_the_shifts": "The blank only adds HfO₂ to HfO₂, which should shift nothing, yet its vacuum step lies 0.26 ± 0.05 V from that of the stack with no layer, for an unknown cause. So the zero of these shifts is unsure by about that much, and those from the blank were mostly more negative than the measured ones. This layer's mean shift is negative from the blank and positive from the stack with no layer, so the calculation doesn't show which way it moves a threshold.", "threshold_shift_of_all_cells_V": {"mean": -0.174, "standard_error": 0.071, "cells": 126, "mean_from_the_stack_with_no_layer": 0.092}, "r2SCAN": {"vacuum_step_hafnia_less_silica_eV": -1.684, "slab_gap_eV": 2.709, "highest_filled_state_shares": {"Si": 0.0, "O": 0.95, "Hf": 0.04, "Sc": 0.01, "V": 0.0}, "lowest_empty_state_shares": {"Si": 0.0, "O": 0.22, "Hf": 0.02, "Sc": 0.01, "V": 0.75}, "threshold_shift_V": 0.288, "largest_force_left_eV_per_angstrom": 0.255, "dopants": {"Sc": {"effective_coordination_number": 6.24, "oxygen_bond_angstrom": 2.172, "share_of_its_oxygens_on_Si": 0.0, "share_of_its_oxygens_on_Hf": 0.73}, "V": {"effective_coordination_number": 3.83, "oxygen_bond_angstrom": 1.723, "share_of_its_oxygens_on_Si": 0.06, "share_of_its_oxygens_on_Hf": 0.53}}, "Si_O_Si_bridges": 47, "oxygens_on_one_Si": 2, "O_O_bonds": 0}, "structure_from_the_learned_potentials": {"cell_angstrom": [10.5, 10.5, 29.0], "elements": "Si O O Si O O O O O O O O O O Si O O O O Si O Si O Si O O O Si O O Si O Si Si O O O O O Si O O Si Si Si Si Si O O O O O O Si Si O O O Si Si Si Si O O O O O O Si Si O O O O Hf O O Hf Hf O O Hf O O O O O Hf Hf O O Hf Hf O O Hf O O O O O Hf O O O Hf Hf Hf O O Hf O O O Hf O O O O O O O O Hf O Hf Hf Hf Hf O O O O O O O O Hf Hf Hf Hf O O O O O O Sc O O O O O O V O O Sc O Sc V V O O O O V Sc", "tags": "100111110011010010000000101011011001100100010100000110010011110011111001221221222221111112221121211121212221121212221122112211212111221212221111111111111111111111111111", "positions_angstrom": [[5.43, 5.13, 9.717], [6.033, 1.217, 6.115], [3.886, 8.082, 8.431], [2.983, 3.315, 10.83], [1.35, 0.987, 11.904], [0.542, 6.415, 11.682], [10.335, 0.224, 9.708], [6.835, 4.455, 10.211], [4.447, 2.524, 7.841], [1.002, 2.716, 5.078], [3.385, 2.636, 12.24], [7.767, 2.158, 11.112], [8.086, 0.843, 7.8], [1.545, 7.784, 9.589], [3.244, 1.565, 8.371], [6.092, 9.52, 7.647], [1.579, 4.074, 11.111], [9.304, 9.105, 7.849], [6.905, 5.936, 5.843], [1.547, 9.244, 5.682], [5.449, 5.414, 8.094], [9.769, 4.477, 8.31], [0.288, 3.91, 7.21], [2.596, 6.413, 5.805], [6.531, 0.168, 12.211], [10.462, 9.365, 5.402], [7.89, 10.156, 10.046], [6.982, 0.121, 6.817], [4.913, 5.97, 13.123], [4.147, 4.243, 10.202], [2.14, 1.703, 5.693], [9.334, 4.322, 11.409], [4.578, 7.034, 11.942], [4.805, 9.402, 8.618], [7.857, 9.764, 5.749], [8.923, 3.324, 9.06], [2.986, 7.357, 11.764], [8.753, 5.523, 7.62], [1.642, 5.239, 5.207], [2.749, 1.212, 12.731], [5.622, 3.816, 5.942], [9.032, 7.354, 5.786], [8.516, 5.862, 6.056], [7.872, 0.566, 11.408], [4.952, 2.414, 6.291], [0.206, 10.498, 11.333], [9.152, 8.893, 6.214], [4.192, 6.049, 5.785], [2.104, 0.169, 5.141], [2.278, 7.878, 5.1], [9.487, 4.816, 5.195], [2.769, 2.068, 9.804], [0.781, 9.017, 11.675], [5.515, 5.344, 6.458], [2.284, 7.912, 8.182], [5.141, 9.656, 10.174], [2.138, 6.531, 7.36], [2.01, 1.713, 7.329], [8.963, 10.364, 8.839], [1.49, 7.65, 11.202], [0.259, 4.998, 10.954], [8.177, 3.58, 10.491], [3.814, 0.082, 8.209], [1.738, 9.137, 7.285], [0.12, 5.314, 9.38], [9.301, 0.263, 12.126], [5.238, 6.52, 10.544], [3.842, 0.076, 12.331], [5.185, 9.866, 11.782], [0.465, 4.179, 5.62], [3.65, 2.209, 5.343], [5.293, 8.396, 12.428], [7.368, 10.084, 23.856], [2.12, 3.073, 23.873], [7.781, 8.41, 19.763], [2.12, 10.078, 23.861], [4.564, 6.57, 23.922], [2.37, 8.246, 19.84], [5.992, 3.073, 22.382], [9.808, 3.077, 23.919], [7.368, 3.08, 23.849], [0.747, 10.078, 22.389], [9.809, 6.58, 23.913], [3.619, 6.598, 20.134], [6.299, 10.088, 20.049], [8.818, 10.184, 19.932], [1.043, 3.138, 20.282], [4.959, 3.18, 18.378], [7.721, 4.732, 19.764], [2.12, 6.58, 23.872], [4.564, 3.068, 23.917], [0.75, 3.08, 22.398], [2.415, 4.897, 19.902], [8.895, 2.96, 20.054], [10.133, 4.828, 22.104], [5.011, 9.866, 18.319], [2.156, 8.326, 21.909], [1.011, 6.589, 20.236], [3.536, 10.327, 16.796], [8.722, 10.217, 15.814], [7.404, 8.328, 21.904], [2.216, 4.637, 16.607], [10.131, 8.329, 22.098], [3.584, 9.882, 19.921], [2.159, 4.83, 21.916], [8.662, 8.328, 23.486], [3.412, 1.321, 23.494], [7.646, 1.41, 19.738], [6.273, 6.516, 20.279], [7.406, 4.836, 21.9], [2.715, 1.255, 19.902], [4.563, 10.07, 23.92], [8.765, 6.521, 19.781], [9.809, 10.078, 23.912], [8.659, 1.328, 23.483], [7.403, 1.329, 21.898], [1.202, 8.201, 18.141], [3.688, 5.055, 18.13], [10.132, 1.331, 22.099], [4.876, 1.321, 22.098], [1.067, 9.993, 20.226], [9.204, 1.301, 17.971], [4.882, 4.824, 22.107], [3.412, 8.32, 23.495], [6.266, 3.119, 20.246], [5.068, 6.561, 18.673], [8.66, 4.828, 23.487], [2.189, 1.424, 16.252], [5.994, 10.074, 22.387], [9.034, 4.384, 18.064], [3.766, 8.135, 18.05], [6.314, 4.906, 18.199], [2.156, 1.333, 21.91], [4.88, 8.322, 22.104], [8.445, 6.403, 16.817], [7.369, 6.579, 23.866], [1.429, 1.377, 18.378], [0.75, 6.579, 22.395], [5.998, 6.574, 22.392], [3.415, 4.821, 23.5], [10.454, 2.991, 18.565], [9.077, 8.492, 18.074], [2.465, 8.169, 15.389], [6.389, 8.126, 18.245], [0.927, 3.046, 16.446], [6.843, 2.278, 17.939], [3.525, 2.923, 16.778], [7.689, 4.14, 16.443], [6.009, 4.587, 15.391], [5.886, 7.261, 15.605], [2.458, 1.286, 14.312], [4.479, 1.277, 18.732], [7.889, 2.252, 15.551], [1.038, 10.156, 16.514], [9.483, 6.232, 15.423], [8.872, 4.786, 14.845], [0.598, 6.039, 16.157], [10.398, 10.051, 18.522], [6.57, 10.322, 16.991], [7.732, 8.398, 16.361], [7.946, 0.963, 16.598], [2.322, 8.951, 16.739], [3.564, 3.194, 19.925], [3.523, 5.649, 15.459], [1.113, 4.815, 18.348], [8.975, 7.678, 14.737], [5.128, 5.928, 14.893], [10.186, 6.577, 18.342]]}, "structure_after_r2SCAN": {"cell_angstrom": [10.5, 10.5, 29.0], "elements": "Si O O Si O O O O O O O O O O Si O O O O Si O Si O Si O O O Si O O Si O Si Si O O O O O Si O O Si Si Si Si Si O O O O O O Si Si O O O Si Si Si Si O O O O O O Si Si O O O O Hf O O Hf Hf O O Hf O O O O O Hf Hf O O Hf Hf O O Hf O O O O O Hf O O O Hf Hf Hf O O Hf O O O Hf O O O O O O O O Hf O Hf Hf Hf Hf O O O O O O O O Hf Hf Hf Hf O O O O O O Sc O O O O O O V O O Sc O Sc V V O O O O V Sc", "tags": "100111110011010010000000101011011001100100010100000110010011110011111001221221222221111112221121211121212221121212221122112211212111221212221111111111111111111111111111", "positions_angstrom": [[5.424, 5.132, 9.712], [6.033, 1.217, 6.115], [3.886, 8.082, 8.431], [2.972, 3.327, 10.824], [1.356, 0.981, 11.703], [0.5, 6.415, 11.678], [10.311, 0.228, 9.666], [6.818, 4.447, 10.216], [4.447, 2.524, 7.841], [1.002, 2.716, 5.078], [3.373, 2.6, 12.217], [7.736, 2.144, 11.094], [8.086, 0.843, 7.8], [1.505, 7.786, 9.568], [3.244, 1.565, 8.371], [6.092, 9.52, 7.647], [1.575, 4.082, 11.136], [9.304, 9.105, 7.849], [6.905, 5.936, 5.843], [1.547, 9.244, 5.682], [5.449, 5.414, 8.094], [9.769, 4.477, 8.31], [0.288, 3.91, 7.21], [2.596, 6.413, 5.805], [6.535, 0.111, 12.208], [10.462, 9.365, 5.402], [7.883, 10.142, 10.04], [6.982, 0.121, 6.817], [4.719, 5.86, 13.062], [4.132, 4.261, 10.204], [2.14, 1.703, 5.693], [9.322, 4.306, 11.412], [4.514, 7.004, 11.916], [4.805, 9.402, 8.618], [7.857, 9.764, 5.749], [8.916, 3.327, 9.061], [2.944, 7.371, 11.711], [8.753, 5.523, 7.62], [1.642, 5.239, 5.207], [2.716, 1.149, 12.582], [5.622, 3.816, 5.942], [9.032, 7.354, 5.786], [8.516, 5.862, 6.056], [7.86, 0.556, 11.396], [4.952, 2.414, 6.291], [0.176, 10.486, 11.267], [9.152, 8.893, 6.214], [4.192, 6.049, 5.785], [2.104, 0.169, 5.141], [2.278, 7.878, 5.1], [9.487, 4.816, 5.195], [2.768, 2.093, 9.788], [0.724, 9.008, 11.656], [5.515, 5.344, 6.458], [2.284, 7.912, 8.182], [5.175, 9.596, 10.17], [2.138, 6.531, 7.36], [2.01, 1.713, 7.329], [8.944, 10.357, 8.825], [1.438, 7.646, 11.175], [0.246, 4.99, 10.957], [8.161, 3.57, 10.488], [3.814, 0.082, 8.209], [1.738, 9.137, 7.285], [0.123, 5.298, 9.385], [9.3, 0.278, 12.103], [5.23, 6.522, 10.54], [3.842, 0.035, 12.245], [5.196, 9.804, 11.769], [0.465, 4.179, 5.62], [3.65, 2.209, 5.343], [5.254, 8.34, 12.456], [6.891, 9.684, 23.467], [1.643, 2.673, 23.484], [7.275, 7.986, 19.402], [1.643, 9.677, 23.472], [4.086, 6.17, 23.533], [1.897, 7.867, 19.462], [5.515, 2.673, 21.993], [9.33, 2.676, 23.53], [6.89, 2.68, 23.46], [0.27, 9.678, 22.001], [9.332, 6.18, 23.524], [3.142, 6.205, 19.688], [5.794, 9.719, 19.686], [8.31, 9.776, 19.565], [0.567, 2.698, 19.9], [4.411, 2.804, 17.966], [7.187, 4.355, 19.385], [1.643, 6.18, 23.483], [4.086, 2.668, 23.528], [0.272, 2.679, 22.01], [1.926, 4.554, 19.502], [8.384, 2.583, 19.699], [9.656, 4.427, 21.715], [4.494, 9.513, 17.972], [1.679, 7.925, 21.521], [0.529, 6.205, 19.85], [3.003, 9.948, 16.469], [8.292, 9.877, 15.578], [6.927, 7.927, 21.516], [1.575, 4.175, 16.22], [9.654, 7.929, 21.709], [3.073, 9.532, 19.576], [1.682, 4.43, 21.528], [8.185, 7.928, 23.098], [2.935, 0.92, 23.106], [7.137, 1.02, 19.371], [5.788, 6.133, 19.837], [6.929, 4.435, 21.512], [2.2, 0.912, 19.523], [4.086, 9.67, 23.531], [8.284, 6.12, 19.401], [9.332, 9.678, 23.524], [8.182, 0.928, 23.095], [6.926, 0.928, 21.509], [0.71, 7.806, 17.761], [3.123, 4.715, 17.647], [9.654, 0.931, 21.711], [4.399, 0.921, 21.709], [0.551, 9.574, 19.854], [8.662, 0.925, 17.653], [4.404, 4.424, 21.718], [2.935, 7.92, 23.106], [5.77, 2.713, 19.854], [4.576, 6.189, 18.137], [8.182, 4.427, 23.098], [1.626, 0.993, 15.94], [5.516, 9.674, 21.998], [8.483, 3.999, 17.681], [3.251, 7.812, 17.711], [5.796, 4.473, 17.818], [1.679, 0.932, 21.521], [4.403, 7.921, 21.715], [7.79, 6.047, 16.469], [6.892, 6.179, 23.477], [0.862, 0.936, 18.028], [0.273, 6.178, 22.006], [5.521, 6.174, 22.003], [2.938, 4.421, 23.111], [9.907, 2.599, 18.222], [8.6, 8.088, 17.717], [2.038, 7.656, 15.1], [5.916, 7.803, 17.863], [0.308, 2.607, 16.099], [6.335, 1.872, 17.53], [2.885, 2.504, 16.532], [7.088, 3.747, 16.098], [5.271, 3.904, 15.129], [4.795, 6.376, 15.888], [2.251, 1.077, 14.109], [3.978, 0.911, 18.375], [7.418, 1.892, 15.172], [0.533, 9.711, 16.063], [8.808, 5.887, 15.079], [8.153, 4.476, 14.461], [-0.087, 5.642, 15.83], [9.885, 9.668, 18.171], [6.039, 9.957, 16.56], [7.286, 8.146, 16.104], [7.414, 0.64, 16.252], [1.823, 8.538, 16.386], [3.073, 2.855, 19.526], [2.724, 4.876, 14.741], [0.554, 4.41, 18.002], [8.329, 7.367, 14.425], [4.388, 5.271, 14.69], [9.686, 6.158, 17.956]]}, "run_times": ["melt and quench of 2 cells with the learned potential PET-MAD, 64 runs (168 atoms): 1,994 to 5,073 s each on 4 vCPUs (AMD EPYC, Intel Xeon).", "r²SCAN relaxation, 128 runs (168 atoms): 128 to 999 s each on 16 vCPUs (AMD EPYC, Intel Xeon).", "HSE06 single point, 4 runs (168 atoms): 721 to 1,553 s each on 16 vCPUs (AMD EPYC, Intel Xeon)."]}